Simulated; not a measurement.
{"formula": "LaMnF7", "space_group": "P2_1/c", "property": "electric field gradients and quadrupole couplings", "method": {"name": "r²SCAN+U (U = 1.7 eV on Mn)", "program": "dft", "known_error": "In our tests on 74 crystals, none a known magnet or with a U, 83 quadrupole couplings lay typically 10% from the measured ones, but small ones can be far off, and in four salts with nearly degenerate d orbitals Fe's Mössbauer splittings were mostly 1.6 to 3 times too large."}, "notes": ["The gradients are for atoms at rest. Vzz is the tensor's principal value of largest size. A coupling is the size of eQVzz/h, for the isotope's tabulated quadrupole moment Q (Stone, IAEA, INDC(NDS)-0833, 2021). A site's number counts its element's sites in the structure's order.", "The gradients are those of the magnetic state, whose order, uneven filling of the orbitals or slight distortion can give a site a gradient or an asymmetry that the structure's symmetry forbids. Where it makes a site's atoms differ, the largest is given. An NQR line leaves out the hyperfine field of that order, which would split it.", "The remaining notes are on the crystal's structure and ground state.", "In our tests on five chlorides and bromides, the gap in r²SCAN with a U was up to 1.5 eV too narrow. We have tested no fluoride, whose gap may be several eV too narrow.", "r²SCAN+U can choose the wrong magnetic order, or give one to a crystal that really has none."], "caution": "The crystal's structure or ground state is in some doubt; see the notes after the results.", "structure": {"cell": {"a": 9.113, "b": 5.428, "c": 12.212, "beta": 118.92}, "sites": [["La", "4e", 0.1904, 0.238, 0.2619], ["Mn", "4e", 0.2768, 0.7436, 0.042], ["F", "4e", 0.0407, 0.6297, 0.7237], ["F", "4e", 0.0506, 0.7372, 0.954], ["F", "4e", 0.2673, 0.5616, 0.163], ["F", "4e", 0.2713, 0.0198, 0.1225], ["F", "4e", 0.2888, 0.5728, 0.4234], ["F", "4e", 0.2848, 0.0358, 0.4638], ["F", "4e", 0.4969, 0.2387, 0.3675]], "relaxed_in": "r²SCAN+U (U = 1.7 eV on Mn)", "starting_structure": "a guess, made by putting other elements into another crystal's structure, and relaxing or resizing it with learned potentials"}, "values": {"sites": {"La": {"Vzz_1e21_V_per_m2": -10.7, "asymmetry": 0.75, "isotope": "139La", "quadrupole_coupling_size_MHz": 53.4, "highest_NQR_line_MHz": 10.8}, "Mn": {"Vzz_1e21_V_per_m2": -0.32, "asymmetry": 0.45, "Vzz_axis": "towards a neighbouring F", "isotope": "55Mn", "quadrupole_coupling_size_MHz": 2.55, "highest_NQR_line_MHz": 0.737}, "F1": {"Vzz_1e21_V_per_m2": 3.64, "asymmetry": 0.75}, "F2": {"Vzz_1e21_V_per_m2": 14.9, "asymmetry": 0.07}, "F3": {"Vzz_1e21_V_per_m2": 14.6, "asymmetry": 0.05}, "F4": {"Vzz_1e21_V_per_m2": 14.8, "asymmetry": 0.05}, "F5": {"Vzz_1e21_V_per_m2": 15.2, "asymmetry": 0.06}, "F6": {"Vzz_1e21_V_per_m2": 14.4, "asymmetry": 0.05}, "F7": {"Vzz_1e21_V_per_m2": 15.1, "asymmetry": 0.03}}}, "ground_state": {"method": "r²SCAN+U", "program": "dft", "energy_above_hull_meV_per_atom": 0, "magnetic_order": "antiferromagnetic", "kind_of_order_is_decided_in_this_method": false}, "notes_on_the_results": {"notes": ["By Löwdin's projections, Mn's d orbitals hold 4.73 electrons, and dxy + dx²−y² − (dxz + dyz)/2 − dz² is −0.01, with z along the axis of Vzz. These counts move charge from anions to cations, so they compare only between sites with like neighbours, and to about 0.03 electron. A positive imbalance makes Vzz more positive, but uneven p orbitals, which aren't counted, often outweigh it.", "The remaining notes are on the crystal's structure and ground state.", "The magnetic order is undecided, since the lowest states are too close to rank with confidence.", "The gap depends on the order: in r²SCAN+U and on the same k-points, another state, with a net moment of 1.5 μB per formula unit, has a gap that is 0.09 eV narrower."]}, "run_times": {"this_property": ["r²SCAN+U single point with electric field gradients (36 atoms, 72 k-points, spin-polarised): 1.7 min on 16 vCPUs (AMD EPYC).", "r²SCAN+U single point (36 atoms, 72 k-points, spin-polarised): 1.8 min on 16 vCPUs (AMD EPYC).", "Together these used 57 vCPU-minutes."]}}